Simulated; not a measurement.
{"formula": "LiCrMo2O8", "space_group": "P-1", "property": "lattice thermal conductivity", "of": {"temperature_K": 600}, "method": {"name": "the phonons' Boltzmann equation with three-phonon, four-phonon and isotope scattering but none by spins, and wave-like tunnelling between branches, on forces from r²SCAN+U", "program": "The DFT code, phono3py 4.13 and FourPhonon 1.3, with our own scripts for the force constants", "known_error": "In our tests near 300 K, some in PBEsol, crystals that were too anharmonic for this method or had imaginary modes came out at 0.3 to 4 times the measured value."}, "notes": ["The crystal is taken as perfectly ordered, and any mixing of its elements on one kind of site, as in a solid solution, would usually lower the conductivity, and greatly if their masses differ widely.", "The forces are those of the antiferromagnetic state that was calculated, at 0 K. Heat that the spins carry is left out, and so is their scattering of phonons. That scattering would lower the lattice's part, above all where the spins are disordered. In our test at 300 K, MnF₂, MnO and MnTe, and NiO and Fe₂O₃ with a U, came out at 0.7 to 1.4 times their measured conductivities, but Cr₂O₃ at 3.4 times.", "An element's sites are numbered in the order in which the structure lists them.", "Wavevectors q are in the reciprocal axes of the conventional cell.", "The remaining notes are on the crystal's structure and ground state.", "In our tests on oxides, the gap in r²SCAN with a U missed measured ones by 0.5 eV on average, and was about as often too wide as too narrow.", "r²SCAN+U can choose the wrong magnetic order, or give one to a crystal that really has none."], "caution": "Some of these results are doubtful; see the notes after them.", "values": {"conductivity_W_per_m_K": null}, "structure": {"cell": {"a": 6.704, "b": 7.147, "c": 7.251, "alpha": 91.08, "beta": 110.11, "gamma": 105.51}, "sites": [["Li", "2i", 0.2268, 0.0495, 0.2443], ["Cr", "2i", 0.4088, 0.6006, 0.8231], ["Mo", "2i", 0.176, 0.5313, 0.2815], ["Mo", "2i", 0.3315, 0.0747, 0.7834], ["O", "2i", 0.0936, 0.9821, 0.8327], ["O", "2i", 0.1167, 0.5529, 0.8502], ["O", "2i", 0.2402, 0.5346, 0.5389], ["O", "2i", 0.2493, 0.0755, 0.5329], ["O", "2i", 0.282, 0.7714, 0.2427], ["O", "2i", 0.3087, 0.3657, 0.2194], ["O", "2i", 0.4234, 0.3393, 0.8887], ["O", "2i", 0.4802, 0.8863, 0.8405]], "relaxed_in": "r²SCAN+U (U = 1 eV on Cr and 2.7 eV on Mo)", "starting_structure": "a calculated one from the Materials Project"}, "ground_state": {"method": "r²SCAN+U", "program": "dft", "energy_above_hull_meV_per_atom": 0, "magnetic_order": "antiferromagnetic"}, "notes_on_the_results": {"notes": ["The conductivity isn't settled, since at 600 K the calculated widths of its phonons are on average 10.9% of their frequencies, and we trust this perturbation theory only up to 8%. Without four-phonon scattering, whose calculated rates are unsure once they are so high, the mean width would be 5.7%. The fitted force constants give no imaginary phonon.", "The solution itself came to 1.29 W/(m K), as a mean over directions. That and the figures below may be far off, and count as no values. In our tests, crystals that were too anharmonic mostly came out at 0.4 to 0.9 times their measured conductivities, but CuI at 4 times. The force constants were fitted to the forces in 70 randomly displaced supercells, with Born charges found by perturbation theory with PBEsol+U, on the crystal as relaxed in that, with a U of 2.8 eV on Cr and 4.38 eV on Mo.", "By direction, the solution came to 1.37 W/(m K) along a, 1.28 along b and 1.26 along c, and its principal values are 1.19, 1.27 and 1.42. The lowest lies 25° from the normal to a and c.", "The heat capacity is 2.88 MJ/(m³ K). In displacements as large as classical thermal motion's, the cubic forces are 20% of the harmonic ones. The strongest bonds set that figure, which says little of a loosely held atom. Over all the modes, most of which carry little heat, the phonons' widths are on average 10.9% of their frequencies, and would be 5.7% without four-phonon scattering. Four-phonon collisions make 30% of the scattering of those that carry the heat.", "Half of the heat is carried by phonons below 57 cm⁻¹, and nine tenths below 700, in a spectrum that reaches 1007 and whose widest gap runs from 566 to 651. Half is carried by free paths of over 3.0 nm, in modes that hold 0.83% of the heat capacity. Half is carried by phonons that are faster than 2.6 km/s, and half by those that live longer than 1.2 ps. These medians follow whichever modes still carry the heat, so more scattering can raise them.", "By frequency, in steps of 100 cm⁻¹ from zero, the shares of the heat are 64, 9, 5, 5, 2, 2, 3, 5 and 3%, with 2% above 900. By branch, counted from the lowest at each wavevector, the first 6 carry 19, 24, 15, 2, 2 and 2%, and the other 66 together 37%.", "These are the 8 modes with the largest shares of the heat on this mesh of 245 wavevectors, each with its number of equivalent wavevectors, its frequency, speed and lifetime, and their joint share: branch 2 at q = (0, 0, 1/5), ×2, 28 cm⁻¹, 3.3 km/s, 9.2 ps, 4.0%; branch 2 at q = (0, 1/7, 0), ×2, 21 cm⁻¹, 3.1 km/s, 13 ps, 3.5%; branch 1 at q = (1/7, 0, 0), ×2, 20 cm⁻¹, 2.5 km/s, 13 ps, 2.6%; branch 3 at q = (0, 1/7, −1/5), ×2, 57 cm⁻¹, 5.2 km/s, 2.6 ps, 2.3%; branch 1 at q = (0, 0, 1/5), ×2, 23 cm⁻¹, 3.3 km/s, 5.0 ps, 2.1%; branch 2 at q = (1/7, 0, 0), ×2, 26 cm⁻¹, 3.1 km/s, 6.7 ps, 2.0%; branch 3 at q = (0, 1/7, 0), ×2, 42 cm⁻¹, 5.7 km/s, 2.1 ps, 1.8%; branch 2 at q = (1/7, 0, −1/5), ×2, 31 cm⁻¹, 3.0 km/s, 5.3 ps, 1.8%. The modes nearest Γ also stand for the longer waves that the mesh misses, so their shares, and those of the lowest frequencies, depend on the mesh. The four-phonon rates are sampled at random, so the lifetime and share of a mode that is scattered mostly that way can be far off.", "It would be 24% higher without four-phonon scattering, the same with one isotope of each element, and the same by relaxation times, which treat every collision as resisting the flow. Tunnelling between modes gives 55% of it, or 0.71 W/(m K), which is left out of the shares of the heat above. Our own correction for the longest sound waves, which phono3py's mesh samples poorly, gives 7% of the conductivity. In grains of 100 nm, whose walls scatter every phonon, it is 1.25 W/(m K), or 97% as much. That includes 0.71 W/(m K) of tunnelling, which was calculated again with the walls' scattering added to the modes' widths. Of the heat in those grains, tunnelling aside, half is carried below 61 cm⁻¹ and nine tenths below 716, and the lowest three branches carry 54%. With tunnelling, the conductivity within such a grain is 1.32 W/(m K) along a, 1.22 along b and 1.22 along c. Tunnelling isn't calculated again for the mean values without four-phonon scattering and with one isotope of each element, but is held at 0.71 W/(m K).", "By the fitted force constants, the lowest optical mode at Γ is 76 cm⁻¹, with 54% of its kinetic energy on Mo (35% on Mo2 and 19% on Mo1) and 41% on O (11% on O4 and 11% on O1); and the lowest mode of the waves that double the cell, at q = (0, 1/2, 1/2), is 48 cm⁻¹, moving the atoms mostly along c, with 56% of its kinetic energy on Mo (54% on Mo2) and 35% on O. A mode can be low because its atoms are heavy, so these shares needn't show which atom is held most loosely.", "At 600 K its phonons are strongly damped. Heat then also shifts their frequencies, which is left out, and can change the value by a third or more.", "A separate calculation of its harmonic spectrum, by frozen waves, found no imaginary mode at its own wavevectors."]}, "run_times": {"this_property": ["Drawing of randomly displaced supercells: 9 s on 4 vCPUs (Intel Xeon).", "r²SCAN+U single point, 74 runs (spin-polarised): from 17 s (144 atoms, 2 k-points) to 5.4 min (240 atoms, 4 k-points) on 16 vCPUs, summing to 1.9 h.", "PBEsol+U single point, 2 runs (48 atoms, spin-polarised): 12 s (18 k-points) and 44 s (75 k-points) on 16 vCPUs (AMD EPYC).", "PBEsol+U relaxation (48 atoms, 18 k-points, spin-polarised, 9 steps): 51 s on 16 vCPUs (AMD EPYC).", "PBEsol+U single point with band energies, 3 runs (48 atoms, 75 k-points, spin-polarised): from 72 s (bands at 15 k-points) to 1.7 min (bands at 77 k-points) on 16 vCPUs (AMD EPYC), summing to 4.2 min.", "PBEsol+U DFPT permittivity and Born charges with their ground state (48 atoms, 32 k-points, further k-points of its own for the field's response, spin-polarised): 6.2 min on 16 vCPUs (Intel Xeon).", "phono3py and FourPhonon, phonon Boltzmann transport with three-phonon scattering and randomly sampled four-phonon processes, after a fit of force constants to given forces (24 atoms, 245 three-phonon q-points): 18 min on 16 vCPUs (Intel Xeon).", "Together these used 39 vCPU-hours."]}}